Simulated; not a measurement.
{"formula": "ZnTiF6·6H2O", "space_group": "R-3", "property": "phonon spectrum", "method": {"name": "harmonic phonons by finite displacements in r²SCAN+rVV10", "program": "The DFT code for the forces and phonopy 4.13 for the interpolation, with our own scripts for the force constants and sums", "known_error": "In our tests of r²SCAN on insulators without moments, the highest optical frequency at Γ, without any longitudinal shift, was typically 1.3% from the measured one (91 crystals) and the entropy at 298 K 1.2% (62), with nine in ten within about 6 and 4%, but one soft polar mode was 30% too low."}, "notes": ["The force constants are from frozen waves at 4 distinct wavevectors, on a superlattice that is at least 12 Å across.", "The LO–TO splitting is from Born charges and ε∞ found by perturbation theory with r²SCAN.", "The optical frequencies at Γ are without the shift of the longitudinal modes.", "The sums over the modes are given whether or not the crystal survives to each temperature, and leave out anharmonicity and thermal expansion.", "The low modes, which move whole molecules or free atoms against one another, weren't tested against measurement.", "An instability between the calculated wavevectors could be missed, as could a weak one to a uniform strain.", "The Debye temperature is that of a Debye spectrum with the same mean frequency, and can lie far from the usual one, which rests on the sound waves.", "The dispersion's lines are in the reciprocal axes of the conventional cell, and run from Γ up to the wave that doubles the primitive cell. A point with * is interpolated, which is least sure for the lowest branches, and can make a real mode imaginary. At ζ = 0 the longitudinal modes have their shift for that direction.", "Wavevectors q are in the reciprocal axes of the conventional cell.", "The remaining notes are on the crystal's structure and ground state.", "In a wide-gap oxide of Ti, V, Nb, Ta, Mo or W, the gap in r²SCAN+rVV10 is typically 0 to 15% below the measured edge of absorption, by our tests."], "caution": "Some of these results are doubtful; see the notes after them.", "values": {"has_imaginary_modes": null, "highest_frequency_cm-1": 3711, "optical_frequencies_at_gamma_cm-1": [59, 84, 84, 90, 90, 113, 132, 139, 139, 140, 146, 146, 155, 168, 168, 205, 208, 208, 217, 236, 236, 260, 260, 261, 288, 288, 301, 306, 306, 348, 348, 351, 388, 432, 454, 454, 465, 465, 500, 500, 512, 512, 528, 534, 576, 583, 583, 604, 633, 633, 668, 715, 715, 717, 717, 755, 776, 1601, 1607, 1615, 1615, 1627, 1627, 3560, 3560, 3565, 3565, 3584, 3616, 3620, 3622, 3646, 3646, 3651, 3651], "highest_longitudinal_frequency_at_gamma_cm-1": 3683, "frequencies_at_zone_boundary_cm-1": {"q = (0, 1/2, 1)": [19, 43, 51, 57, 69, 78, 94, 94, 116, 123, 127, 137, 140, 146, 148, 155, 159, 186, 198, 203, 217, 227, 235, 237, 263, 275, 276, 280, 282, 283, 297, 306, 349, 369, 371, 380, 437, 444, 445, 472, 490, 501, 511, 514, 529, 550, 566, 574, 594, 595, 619, 631, 639, 650, 707, 717, 730, 738, 754, 768, 1606, 1608, 1614, 1618, 1625, 1625, 3562, 3564, 3569, 3577, 3583, 3594, 3620, 3620, 3646, 3648, 3651, 3699], "q = (0, 0, 3/2)": [25, 72, 72, 72, 72, 84, 90, 104, 107, 107, 110, 110, 151, 153, 153, 159, 159, 161, 202, 202, 207, 223, 223, 259, 262, 262, 282, 282, 286, 297, 300, 300, 363, 363, 374, 375, 431, 431, 468, 468, 478, 529, 529, 534, 534, 534, 534, 582, 602, 602, 619, 624, 624, 647, 714, 714, 734, 734, 741, 764, 1608, 1608, 1612, 1623, 1623, 1623, 3569, 3572, 3572, 3573, 3573, 3584, 3629, 3629, 3633, 3633, 3655, 3711], "q = (1/2, 0, 1/2)": [30, 55, 56, 60, 72, 84, 96, 97, 103, 110, 124, 136, 144, 158, 159, 162, 165, 177, 199, 207, 211, 212, 231, 242, 256, 271, 273, 281, 294, 295, 299, 307, 345, 348, 375, 384, 439, 453, 454, 464, 480, 490, 503, 519, 531, 545, 561, 573, 584, 591, 608, 646, 657, 666, 710, 718, 721, 729, 766, 769, 1605, 1611, 1613, 1617, 1624, 1626, 3558, 3561, 3571, 3575, 3583, 3603, 3630, 3631, 3633, 3645, 3657, 3685]}, "dispersion_cm-1": {"(ζ, 0, 0)": {"ζ = 0": [0, 0, 0, 59, 84, 84, 90, 93, 113, 132, 139, 139, 140, 146, 153, 155, 168, 169, 205, 208, 212, 217, 236, 236, 260, 260, 261, 288, 296, 301, 306, 306, 348, 351, 363, 388, 432, 454, 465, 465, 477, 500, 512, 512, 528, 534, 545, 576, 583, 604, 633, 633, 668, 673, 715, 715, 717, 731, 755, 776, 1601, 1607, 1615, 1618, 1627, 1627, 3560, 3560, 3565, 3575, 3584, 3616, 3621, 3622, 3646, 3646, 3651, 3683], "ζ = 3/4*": [28, 50, 56, 61, 73, 78, 90, 95, 109, 121, 129, 133, 143, 148, 150, 157, 165, 168, 201, 207, 213, 222, 230, 250, 264, 272, 276, 281, 286, 290, 295, 302, 357, 360, 369, 383, 436, 440, 455, 463, 483, 506, 513, 522, 532, 550, 564, 571, 584, 595, 610, 638, 643, 652, 709, 714, 730, 736, 756, 767, 1606, 1608, 1612, 1621, 1623, 1626, 3562, 3563, 3569, 3578, 3580, 3596, 3620, 3620, 3646, 3649, 3650, 3699], "ζ = 3/2": [19, 43, 51, 57, 69, 78, 94, 94, 116, 123, 127, 137, 140, 146, 148, 155, 159, 186, 198, 203, 217, 227, 235, 237, 263, 275, 276, 280, 282, 283, 297, 306, 349, 369, 371, 380, 437, 444, 445, 472, 490, 501, 511, 514, 529, 550, 566, 574, 594, 595, 619, 631, 639, 650, 707, 717, 730, 738, 754, 768, 1606, 1608, 1614, 1618, 1625, 1625, 3562, 3564, 3569, 3577, 3583, 3594, 3620, 3620, 3646, 3648, 3651, 3699]}, "(ζ, ζ, 0)": {"ζ = 0": [0, 0, 0, 59, 84, 84, 90, 93, 113, 132, 139, 139, 140, 146, 153, 155, 168, 169, 205, 208, 212, 217, 236, 236, 260, 260, 261, 288, 296, 301, 306, 306, 348, 351, 363, 388, 432, 454, 465, 465, 477, 500, 512, 512, 528, 534, 545, 576, 583, 604, 633, 633, 668, 673, 715, 715, 717, 731, 755, 776, 1601, 1607, 1615, 1618, 1627, 1627, 3560, 3560, 3565, 3575, 3584, 3616, 3621, 3622, 3646, 3646, 3651, 3683], "ζ = 1/3*": [24, 41, 49, 58, 72, 82, 88, 93, 113, 123, 129, 132, 146, 152, 153, 158, 160, 179, 197, 207, 212, 223, 231, 241, 262, 270, 278, 279, 286, 291, 297, 307, 349, 365, 367, 384, 436, 445, 449, 470, 486, 501, 511, 515, 519, 550, 568, 579, 582, 604, 614, 633, 651, 655, 708, 716, 727, 733, 763, 766, 1605, 1607, 1615, 1618, 1625, 1627, 3562, 3564, 3567, 3577, 3580, 3601, 3620, 3620, 3646, 3648, 3651, 3695], "ζ = 1/2": [19, 43, 51, 57, 69, 78, 94, 94, 116, 123, 127, 137, 140, 146, 148, 155, 159, 186, 198, 203, 217, 227, 235, 237, 263, 275, 276, 280, 282, 283, 297, 306, 349, 369, 371, 380, 437, 444, 445, 472, 490, 501, 511, 514, 529, 550, 566, 574, 594, 595, 619, 631, 639, 650, 707, 717, 730, 738, 754, 768, 1606, 1608, 1614, 1618, 1625, 1625, 3562, 3564, 3569, 3577, 3583, 3594, 3620, 3620, 3646, 3648, 3651, 3699]}, "(0, 0, ζ)": {"ζ = 0": [0, 0, 0, 59, 84, 84, 90, 90, 123, 139, 139, 140, 142, 146, 146, 155, 168, 168, 205, 208, 208, 220, 236, 236, 260, 260, 277, 288, 288, 301, 306, 306, 348, 348, 359, 388, 435, 454, 454, 465, 465, 500, 500, 512, 512, 528, 534, 583, 583, 604, 633, 633, 639, 685, 715, 715, 717, 717, 772, 776, 1601, 1613, 1615, 1615, 1627, 1627, 3560, 3560, 3565, 3565, 3589, 3616, 3622, 3646, 3646, 3651, 3651, 3676], "ζ = 3/4*": [33, 51, 51, 70, 70, 73, 96, 96, 111, 117, 131, 131, 147, 153, 153, 158, 158, 160, 202, 210, 210, 230, 230, 244, 267, 267, 286, 286, 287, 290, 290, 295, 358, 358, 360, 387, 444, 444, 456, 461, 461, 518, 518, 528, 528, 530, 556, 577, 577, 594, 611, 641, 641, 658, 711, 711, 733, 733, 759, 772, 1606, 1611, 1611, 1619, 1624, 1624, 3559, 3559, 3576, 3579, 3579, 3600, 3623, 3623, 3642, 3653, 3653, 3691], "ζ = 3/2": [25, 72, 72, 72, 72, 84, 90, 104, 107, 107, 110, 110, 151, 153, 153, 159, 159, 161, 202, 202, 207, 223, 223, 259, 262, 262, 282, 282, 286, 297, 300, 300, 363, 363, 374, 375, 431, 431, 468, 468, 478, 529, 529, 534, 534, 534, 534, 582, 602, 602, 619, 624, 624, 647, 714, 714, 734, 734, 741, 764, 1608, 1608, 1612, 1623, 1623, 1623, 3569, 3572, 3572, 3573, 3573, 3584, 3629, 3629, 3633, 3633, 3655, 3711]}}, "density_of_states": {"bin_width_cm-1": 200, "percent_of_modes": [24, 22, 17, 14, 0, 0, 0, 0, 8, 0, 0, 0, 0, 0, 0, 0, 0, 7, 8]}, "mean_frequency_cm-1": 951, "mean_frequency_by_element_cm-1": {"Zn": 161, "Ti": 358, "O": 399, "H": 1681, "F": 275}, "debye_temperature_of_the_mean_frequency_K": 1825, "widest_gap_cm-1": 1931, "branch_groups": [{"branches": 32, "range_cm-1": [0, 308], "kinetic_energy_percent": {"O": 41, "F": 41}}, {"branches": 4, "range_cm-1": [345, 389], "kinetic_energy_percent": {"O": 70, "Zn": 13, "H": 12}}, {"branches": 18, "range_cm-1": [431, 685], "kinetic_energy_percent": {"H": 62, "F": 26}}, {"branches": 6, "range_cm-1": [707, 777], "kinetic_energy_percent": {"H": 92}}, {"branches": 6, "range_cm-1": [1601, 1627], "kinetic_energy_percent": {"H": 93}}, {"branches": 11, "range_cm-1": [3558, 3657], "kinetic_energy_percent": {"H": 94}}, {"branches": 1, "range_cm-1": [3676, 3711], "kinetic_energy_percent": {"H": 93}}], "zero_point_energy_meV_per_atom": 176.9, "vibrational_free_energy_meV_per_atom": {"50 K": 177, "100 K": 175, "200 K": 166, "298 K": 152, "600 K": 80, "1000 K": -60}, "vibrational_entropy_J_per_K_mol_atoms": {"50 K": 1.9, "100 K": 5.1, "200 K": 11.4, "298 K": 16.7, "600 K": 28.4, "1000 K": 38.3}, "isochoric_heat_capacity_J_per_K_mol_atoms": {"50 K": 3.0, "100 K": 6.6, "200 K": 11.7, "298 K": 14.7, "600 K": 18.4, "1000 K": 20.5}, "isochoric_specific_heat_at_298_K_J_per_g_K": 1.14, "mean_on_site_force_constant_N_per_m": {"Zn": 166, "Ti": 509, "O": 597, "H": 278, "F": 123}, "rms_displacement_along_one_axis_at_298_K_Å": null, "rms_displacement_along_one_axis_at_0_K_Å": null, "rms_displacement_by_axis_at_298_K_Å": null}, "structure": {"cell": {"a": 9.463, "c": 9.656}, "sites": [["Zn", "3a", 0, 0, 0], ["Ti", "3b", 0, 0, 0.5], ["O", "18f", -0.0034, 0.18, 0.1202], ["H", "18f", 0.0367, 0.8407, 0.7832], ["H", "18f", 0.0906, 0.289, 0.1113], ["F", "18f", 0.1011, 0.9147, 0.6116]], "relaxed_in": "r²SCAN+rVV10", "starting_structure": "a measured one from the Crystallography Open Database"}, "ground_state": {"method": "r²SCAN+rVV10", "program": "dft", "energy_above_hull_meV_per_atom": 0, "magnetic_order": "none"}, "notes_on_the_results": {"notes": ["The mode of 19 cm⁻¹ at q = (0, 1/2, 1) is within the calculation's noise of zero, and so might be imaginary.", "The zone's boundary is listed only where a wave doubles the cell. The softest mode there has 84% of its kinetic energy on F and 13% on O, and moves the atoms mostly perpendicular to c. F moves furthest.", "A mode at Γ or on the zone's boundary is too soft, beside the calculation's noise, to be sure of its frequency or that it's real, so the displacements are unsettled and may be far off, and the sums at 50 to 200 K are less sure than the rest.", "The remaining notes are on the crystal's structure and ground state.", "The crystal's relaxation moved far from the starting structure.", "Its volume ends 5% smaller than in the measured structure from which it began. The calculation leaves out thermal and zero-point expansion."]}, "run_times": {"this_property": ["r²SCAN+rVV10 single point (26 atoms, 4×4×4 k-mesh): 36 s on 4 vCPUs (Intel Xeon).", "r²SCAN+rVV10 single point, 122 runs: from 7 s (26 atoms, 4×4×4 k-mesh) to 61 s (52 atoms, 32 k-points) on 16 vCPUs, summing to 45 min.", "r²SCAN DFPT permittivity and Born charges with their ground state (26 atoms, 54 k-points, further k-points of its own for the field's response): 18 s on 16 vCPUs (Intel Xeon).", "phonopy, phonon spectrum and thermal properties from given force constants (26 atoms): 7 s on 4 vCPUs (AMD EPYC).", "phonopy, phonon density of states from given force constants (26 atoms): 4 s on 4 vCPUs (AMD EPYC).", "phonopy, phonon dispersion from given force constants (26 atoms): 2 s on 4 vCPUs (AMD EPYC).", "Together these used 12 vCPU-hours."]}}